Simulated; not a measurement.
{"formula": "La2CoNiSi4", "space_group": "Amm2", "property": "Bader charges", "method": {"name": "r²SCAN, with Bader's analysis of the density", "program": "our DFT code", "known_error": "In our tests on over 100 crystals, our DFT code's and VASP's mean charges of an element differed by 0.01 e in the median, and by about 0.3 e at most, in perchlorates, where our DFT code's match a calculation with all the electrons."}, "notes": ["Sites are numbered by element in the order of the structure's list, and are given only where an element's atoms differ by 0.05 e or more.", "A Bader charge is not an oxidation state: in a salt it's usually smaller, and in an alloy it also counts how the atoms share the space.", "Our own script averages the atoms' charges, and gives any maximum of the density on a bond between two like atoms of a non-metal or metalloid to those atoms.", "Electrons between the atoms, as in an electride, count as an atom's unless the density has a maximum there.", "The remaining notes are on the crystal's structure and ground state.", "r²SCAN puts the magnetic metals Cr, Fe and Co too low in energy beside many of their compounds, so one that has been made can seem unstable, most of all where that element is among its competing phases."], "caution": "The crystal's structure or ground state is in some doubt; see the notes after the results.", "values": {"mean_charges_e": {"La": 1.48, "Co": -0.68, "Ni": -0.72, "Si": -0.39}, "charges_of_unlike_sites_e": {"Si1": -0.08, "Si2": -0.7, "Si3": -0.72, "Si4": -0.06}, "mean_basin_volumes_Å3": {"La": 20.5, "Co": 14.6, "Ni": 14.8, "Si": 18.3}}, "structure": {"cell": {"a": 4.093, "b": 4.234, "c": 16.591}, "sites": [["La", "2a", 0, 0, 0], ["La", "2b", 0.5, 0, 0.2163], ["Co", "2a", 0, 0, 0.7903], ["Ni", "2b", 0.5, 0, 0.4267], ["Si", "2a", 0, 0, 0.3573], ["Si", "2a", 0, 0, 0.6512], ["Si", "2b", 0.5, 0, 0.567], ["Si", "2b", 0.5, 0, 0.857]], "relaxed_in": "r²SCAN", "starting_structure": "a calculated one from the Open Quantum Materials Database"}, "ground_state": {"method": "r²SCAN", "program": "our DFT code", "energy_above_hull_meV_per_atom": 18, "magnetic_order": "antiferromagnetic", "kind_of_order_is_decided_in_this_method": false}, "notes_on_the_results": {"notes": ["The remaining notes are on the crystal's structure and ground state.", "The magnetic order is undecided, since the lowest states are too close to rank with confidence. Only some starts reach its moments, and DFT often gives such a metal moments that the real one lacks, so this one's may not be real."]}, "run_times": {"this_property": ["Our DFT code, r²SCAN single point with Bader charges (16 atoms, 288 k-points, spin-polarised): 1.8 min on 16 vCPUs (AMD EPYC)."]}}